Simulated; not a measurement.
{"material": "amorphous Dy₀.₆Er₀.₄O₁.₅ on 4H-SiC", "family": "amorphous insulators on GaN and silicon carbide", "design": {"channel": "4H-SiC", "host": "Dy", "guest": "Er", "share": 0.4, "nitrogen": 0}, "what": "one cell of amorphous Dy₀.₆Er₀.₄O₁.₅", "formula": "Dy24Er16O60", "method": "Quenched from the melt with the learned potential PET-MAD, which also gave the vibrations, and relaxed with its cell in r²SCAN (our DFT code). The gap with vibrations is from one snapshot, so its difference from the gap at rest is noisy. A gap is at Γ. It passes over one filled level for every 20 anions, and up to as many empty ones that are spread over fewer than ten atoms. The optical permittivity is from r²SCAN in VASP.", "check_against_measurements": {"summary": "Barriers for holes were compared with 18 photoemission values from three groups, mostly of simple oxides on GaN. A change of insulator within one group's values was 0.63 eV off, against 1.03 eV for predicting no change, but among the metal oxides alone it was hardly better than predicting no change. Barriers for electrons failed the same check (1.6 eV off, no better than no change), and oxynitrides, the interface's own dipole and the other properties are unchecked.", "properties": {"barrier for holes": {"bar": "missed, with an error in a change of 0.63 eV, where 0.5 was allowed and predicting no change gives 1.03", "least_change_taken_as_resolved": "0.65 eV"}}, "failed": {"barrier for electrons": "an error in a change of 1.63 eV, against a bar of 0.50 and 1.60 for predicting no change"}}, "known_limit": "Against 12 measured cases on GaN and SiC, ten of this method's conduction edges were within about 0.8 eV, as often high as low. MgO's was about 3 eV too low, and that of an oxide of Al and Ti 1.5 eV too high. So a change in the barrier for electrons between insulators was no better than predicting none. Where our DFT code holds a lanthanide's 4f shell in the core, it uses pslibrary's PAW files with an added f projector. That projector was set by agreement with VASP, so a repeat in VASP isn't wholly independent.", "caveats": ["The learned potential treated Dy as Y. DFT has Dy with its 4f shell in the core, so the edges leave out any 4f levels.", "The learned potential treated Er as Y. DFT has Er with its 4f shell in the core, so the edges leave out any 4f levels.", "By our own rule, a cell is partly crystallised if its cations' strongest Bragg peak is over half a perfect crystal's. Glassy ones have 0.15 to 0.4 of it, and some lie between.", "The hybrid's gaps of these glasses can miss those of real films by about 2 eV either way. Silica's is 9.9 eV against a measured 8.9 (Afanas'ev and Stesmans, 2000), and MgO's barriers on GaN are 2.3 eV for holes and 0.1 for electrons, against a measured 1.2 and 2.8 (Supardan and colleagues, 2019)."], "quench_ps": 13.8, "partly_crystallised": false, "density_g_cm3": 8.391, "optical_permittivity_zz": 3.746, "gap_ev": {"r2scan": 4.093, "hse06": 5.071, "dielectric_dependent_pbe0": 5.951, "dielectric_dependent_pbe0_with_vibrations": 5.679}, "cations": {"Dy": {"anions_around": 6.042, "median_bond_angstrom": 2.269}, "Er": {"anions_around": 6.0, "median_bond_angstrom": 2.248}}, "largest_force_left_ev_angstrom": 0.04, "structure_from_learned_potential": {"lattice_angstrom": [[11.542, 0.0, 0.0], [0.0, 11.542, 0.0], [0.0, 0.0, 11.542]], "sites_fractional": [["Dy", 0.2709, 0.218, 0.2969], ["Dy", 0.8538, 0.733, 0.7373], ["Dy", 0.0929, 0.2329, 0.5829], ["Er", 0.3629, 0.6858, 0.13], ["Er", 0.1057, 0.685, 0.9175], ["O", 0.1843, 0.0601, 0.2193], ["O", 0.1974, 0.6237, 0.7602], ["Dy", 0.8505, 0.8946, 0.0117], ["O", 0.4622, 0.834, 0.2471], ["O", 0.07, 0.338, 0.9894], ["O", 0.9617, 0.005, 0.1413], ["O", 0.6718, 0.004, 0.2392], ["O", 0.4352, 0.7, 0.7482], ["Dy", 0.5491, 0.9855, 0.3949], ["O", 0.029, 0.0816, 0.9249], ["O", 0.9009, 0.2005, 0.2758], ["O", 0.9257, 0.1661, 0.5373], ["O", 0.2021, 0.8652, 0.8992], ["Er", 0.5726, 0.9184, 0.0951], ["O", 0.6639, 0.8439, 0.4308], ["Er", 0.4147, 0.201, 0.9965], ["O", 0.6069, 0.3685, 0.6069], ["Dy", 0.0772, 0.5294, 0.6457], ["O", 0.7202, 0.7923, 0.8554], ["Dy", 0.1467, 0.9774, 0.0523], ["O", 0.7143, 0.7796, 0.103], ["Er", 0.3277, 0.7443, 0.5953], ["Dy", 0.0693, 0.9579, 0.7816], ["O", 0.0661, 0.3551, 0.7334], ["O", 0.024, 0.5695, 0.0593], ["O", 0.9686, 0.5916, 0.8038], ["O", 0.1749, 0.1189, 0.4473], ["O", 0.9713, 0.8214, 0.8875], ["Er", 0.9319, 0.4436, 0.9122], ["O", 0.5546, 0.2224, 0.8506], ["Er", 0.7196, 0.1955, 0.1984], ["Dy", 0.792, 0.8529, 0.2885], ["Er", 0.497, 0.4007, 0.2082], ["O", 0.2487, 0.1204, 0.9881], ["O", 0.469, 0.0101, 0.9692], ["Dy", 0.3869, 0.8672, 0.8603], ["O", 0.9565, 0.6659, 0.5713], ["O", 0.5123, 0.5864, 0.1959], ["O", 0.8213, 0.285, 0.0529], ["O", 0.9118, 0.9238, 0.4164], ["Dy", 0.0533, 0.8188, 0.527], ["Dy", 0.3466, 0.5334, 0.832], ["Dy", 0.5594, 0.6982, 0.3482], ["O", 0.4546, 0.6267, 0.4877], ["O", 0.4765, 0.7659, 0.9982], ["Dy", 0.9792, 0.3632, 0.3609], ["O", 0.381, 0.898, 0.4773], ["O", 0.4084, 0.1958, 0.5738], ["Dy", 0.5451, 0.2663, 0.4563], ["O", 0.1877, 0.6499, 0.5101], ["O", 0.328, 0.3291, 0.8636], ["O", 0.9343, 0.768, 0.1808], ["O", 0.3718, 0.4675, 0.6463], ["O", 0.244, 0.5696, 0.2546], ["Er", 0.2949, 0.9269, 0.3024], ["Dy", 0.8459, 0.6044, 0.1582], ["Er", 0.314, 0.0358, 0.5976], ["O", 0.1716, 0.1147, 0.7087], ["O", 0.1063, 0.3071, 0.2291], ["O", 0.7423, 0.6541, 0.3172], ["O", 0.7103, 0.0142, 0.9897], ["Dy", 0.0233, 0.049, 0.3287], ["Er", 0.1582, 0.2305, 0.8621], ["Dy", 0.1795, 0.4415, 0.1112], ["Er", 0.8244, 0.5815, 0.4745], ["O", 0.7619, 0.5279, 0.0011], ["O", 0.4504, 0.9788, 0.725], ["O", 0.8814, 0.4118, 0.5225], ["O", 0.1363, 0.3933, 0.4823], ["O", 0.5746, 0.2767, 0.0859], ["O", 0.9562, 0.5424, 0.3089], ["O", 0.1925, 0.8786, 0.643], ["O", 0.2187, 0.8109, 0.1499], ["O", 0.7213, 0.6349, 0.624], ["Dy", 0.8087, 0.018, 0.555], ["Dy", 0.7875, 0.2881, 0.6407], ["Dy", 0.6702, 0.3569, 0.9373], ["Er", 0.9811, 0.201, 0.0917], ["O", 0.658, 0.1157, 0.4719], ["O", 0.2681, 0.5831, 0.9982], ["O", 0.4155, 0.0929, 0.3093], ["O", 0.6441, 0.3293, 0.3079], ["O", 0.8023, 0.3613, 0.8058], ["O", 0.3365, 0.3238, 0.1339], ["Dy", 0.2955, 0.5012, 0.4456], ["Dy", 0.5544, 0.5628, 0.6531], ["O", 0.5483, 0.5029, 0.85], ["Dy", 0.0954, 0.6988, 0.2561], ["Er", 0.6317, 0.6645, 0.9515], ["Er", 0.6167, 0.0455, 0.8256], ["Er", 0.4486, 0.3041, 0.715], ["O", 0.9298, 0.8982, 0.6594], ["O", 0.1277, 0.856, 0.3606], ["O", 0.7457, 0.1074, 0.7061], ["O", 0.3973, 0.359, 0.3677]]}, "structure_after_r2scan": {"lattice_angstrom": [[11.48, -0.2, -0.414], [-0.2, 11.302, 0.01], [-0.414, 0.01, 11.513]], "sites_fractional": [["Dy", 0.277, 0.2313, 0.3084], ["Dy", 0.8524, 0.7123, 0.7164], ["Dy", 0.0822, 0.2391, 0.5859], ["Er", 0.3726, 0.6899, 0.1403], ["Er", 0.1015, 0.6896, 0.9108], ["O", 0.2034, 0.0616, 0.2259], ["O", 0.1903, 0.6401, 0.7593], ["Dy", 0.8621, 0.9035, 0.0037], ["O", 0.4703, 0.8469, 0.2456], ["O", 0.0651, 0.3417, 0.9847], ["O", 0.9696, 0.0192, 0.1354], ["O", 0.68, 0.0088, 0.2172], ["O", 0.4299, 0.6962, 0.763], ["Dy", 0.5564, 0.9921, 0.3654], ["O", 0.0225, 0.0793, 0.9185], ["O", 0.9191, 0.1973, 0.2974], ["O", 0.9274, 0.1382, 0.6203], ["O", 0.1813, 0.8719, 0.8964], ["Er", 0.5828, 0.9121, 0.0729], ["O", 0.6803, 0.867, 0.4368], ["Er", 0.4175, 0.2064, 0.0092], ["O", 0.6149, 0.3697, 0.631], ["Dy", 0.0749, 0.5289, 0.6347], ["O", 0.6809, 0.6879, 0.7706], ["Dy", 0.1482, 0.9858, 0.0503], ["O", 0.7226, 0.7745, 0.0732], ["Er", 0.3288, 0.7652, 0.6039], ["Dy", 0.0549, 0.9678, 0.7632], ["O", 0.095, 0.362, 0.7302], ["O", 0.0258, 0.5822, 0.0613], ["O", 0.9682, 0.5793, 0.7961], ["O", 0.1746, 0.1329, 0.4526], ["O", 0.9484, 0.8111, 0.8742], ["Er", 0.9266, 0.4553, 0.9246], ["O", 0.5495, 0.2166, 0.8702], ["Er", 0.7314, 0.2126, 0.2486], ["Dy", 0.7967, 0.8582, 0.2817], ["Er", 0.5103, 0.4068, 0.2346], ["O", 0.2473, 0.1325, 0.9999], ["O", 0.457, 0.0076, 0.9675], ["Dy", 0.366, 0.855, 0.8703], ["O", 0.9334, 0.6439, 0.5569], ["O", 0.5078, 0.5914, 0.2296], ["O", 0.8236, 0.2978, 0.0913], ["O", 0.9184, 0.9328, 0.413], ["Dy", 0.0432, 0.8038, 0.5143], ["Dy", 0.3351, 0.5338, 0.8285], ["Dy", 0.5776, 0.6996, 0.3853], ["O", 0.4408, 0.6538, 0.5051], ["O", 0.4781, 0.7566, 0.0019], ["Dy", 0.0019, 0.373, 0.3512], ["O", 0.3783, 0.9098, 0.4771], ["O", 0.4343, 0.184, 0.6079], ["Dy", 0.5488, 0.2601, 0.4786], ["O", 0.1831, 0.6554, 0.5127], ["O", 0.3303, 0.3288, 0.8755], ["O", 0.9361, 0.7845, 0.1717], ["O", 0.3715, 0.4689, 0.6476], ["O", 0.2456, 0.5704, 0.2541], ["Er", 0.2972, 0.9202, 0.3035], ["Dy", 0.8382, 0.6177, 0.1485], ["Er", 0.3036, 0.0445, 0.5925], ["O", 0.1769, 0.1215, 0.7114], ["O", 0.1115, 0.3096, 0.2192], ["O", 0.7502, 0.6694, 0.307], ["O", 0.6955, 0.9692, 0.9332], ["Dy", 0.0406, 0.043, 0.3236], ["Er", 0.1564, 0.2341, 0.864], ["Dy", 0.1946, 0.4434, 0.1041], ["Er", 0.8083, 0.534, 0.4415], ["O", 0.759, 0.5287, 0.9915], ["O", 0.4209, 0.9469, 0.7212], ["O", 0.9094, 0.3837, 0.5264], ["O", 0.1489, 0.3963, 0.478], ["O", 0.5823, 0.2774, 0.117], ["O", 0.9513, 0.547, 0.3008], ["O", 0.177, 0.8872, 0.6317], ["O", 0.2255, 0.8112, 0.1475], ["O", 0.6782, 0.6111, 0.5289], ["Dy", 0.8, 0.0053, 0.5496], ["Dy", 0.7945, 0.2741, 0.6615], ["Dy", 0.675, 0.3458, 0.9614], ["Er", 0.9803, 0.2107, 0.0959], ["O", 0.6826, 0.1349, 0.4269], ["O", 0.2675, 0.5931, 0.9961], ["O", 0.429, 0.1253, 0.3431], ["O", 0.6742, 0.3719, 0.3429], ["O", 0.8097, 0.3306, 0.8357], ["O", 0.3473, 0.3308, 0.1472], ["Dy", 0.303, 0.5147, 0.4529], ["Dy", 0.5553, 0.5728, 0.6572], ["O", 0.5374, 0.4843, 0.8596], ["Dy", 0.0969, 0.695, 0.2407], ["Er", 0.6188, 0.652, 0.9305], ["Er", 0.5794, 0.0459, 0.8004], ["Er", 0.4577, 0.3183, 0.7342], ["O", 0.918, 0.8789, 0.6447], ["O", 0.1289, 0.855, 0.3545], ["O", 0.6948, 0.1014, 0.6719], ["O", 0.4135, 0.3708, 0.3875]]}, "run_times": ["r²SCAN and HSE06 on the channel's crystal in our DFT code (8 atoms): 8 s on 16 vCPUs (Intel Xeon).", "melt, quench and vibrations of the glass with PET-MAD, 6 runs (100 atoms): 911 to 1,577 s each on 4 vCPUs (AMD EPYC, Intel Xeon).", "r²SCAN relaxation of the glass in our DFT code, 6 runs (100 atoms): 130 to 824 s each on 16 vCPUs (Intel Xeon).", "levels of the glass in our DFT code, once with HSE06 and twice with dielectric-dependent PBE0, 6 runs (100 atoms): 426 to 538 s each on 16 vCPUs (Intel Xeon).", "melt and quench of the insulator on the channel with PET-MAD, 10 runs (275 atoms): 798 to 2,029 s each on 16 vCPUs (AMD EPYC, Intel Xeon).", "r²SCAN relaxation of the stack in our DFT code, 10 runs (371 atoms): 338 to 924 s each on 16 vCPUs (Intel Xeon)."]}